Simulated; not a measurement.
{"formula": "TiNbC", "space_group": "P3m1", "property": "Bader charges", "method": {"name": "r²SCAN, with Bader's analysis of the density", "program": "our DFT code", "known_error": "In our tests on over 100 crystals, our DFT code's and VASP's mean charges of an element differed by 0.01 e in the median, and by about 0.3 e at most, in perchlorates, where our DFT code's match a calculation with all the electrons."}, "notes": ["A Bader charge is not an oxidation state: in a salt it's usually smaller, and in an alloy it also counts how the atoms share the space.", "Our own script averages the atoms' charges, and gives any maximum of the density on a bond between two like atoms of a non-metal or metalloid to those atoms.", "Electrons between the atoms, as in an electride, count as an atom's unless the density has a maximum there."], "caution": "The crystal's structure or ground state is in some doubt; see the notes after the results.", "structure": {"cell": {"a": 3.086, "c": 4.945}, "sites": [["Ti", "1a", 0, 0, 0], ["Nb", "1b", "1/3", "2/3", 0.4928], ["C", "1c", "2/3", "1/3", 0.2359]], "relaxed_in": "r²SCAN", "starting_structure": "a calculated one from the Alexandria database"}, "values": {"mean_charges_e": {"Ti": 1.33, "Nb": 0.62, "C": -1.95}, "mean_basin_volumes_Å3": {"Ti": 10.9, "Nb": 17.7, "C": 12.2}}, "ground_state": {"method": "r²SCAN", "program": "our DFT code", "energy_above_hull_meV_per_atom": 69, "magnetic_order": "ferromagnetic"}, "notes_on_the_results": {"notes": ["The remaining notes are on the crystal's structure and ground state.", "DFT often gives a metal weak moments that the real one lacks, so this one's may not be real."]}, "run_times": {"this_property": ["Our DFT code, r²SCAN single point with Bader charges (3 atoms, 6,561 k-points, spin-polarised): 68 s on 4 vCPUs (AMD EPYC)."]}}